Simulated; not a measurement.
{"formula": "La3Mn2Sb3O14", "space_group": "R-3m", "property": "shifts of the vibrations at Γ with pressure", "method": {"name": "harmonic modes at Γ, from force constants by displacements in r²SCAN+U, in cells with 2% less and more volume, with the shape and atoms relaxed, in the same magnetic order", "program": "The DFT code, with our own scripts for the modes and their slopes", "known_error": "We haven't tested a magnet's slopes against measurement, but in 14 insulators without moments, half of 62 measured slopes, all under 10 cm⁻¹ per GPa, were met within 0.4."}, "notes": ["A Grüneisen parameter is −d ln ν/d ln V, and a slope is that times the frequency over the bulk modulus, both at zero pressure and 0 K.", "A line whose frequency is imaginary or zero is given no shift.", "In our tests, two codes' Grüneisen parameters differed by up to 0.15 for lines above 170 cm⁻¹, and mostly by up to 0.4 for those from 90 to 150, and none under 90 was compared. For a line near 90 cm⁻¹ that pressure softens fast, they were −5.9 and −4.4.", "Polar modes are taken at their transverse frequencies.", "A negative frequency is an imaginary one.", "The values leave out spin–orbit coupling.", "The remaining notes are on the crystal's structure and ground state.", "In our tests on oxides of divalent Mn or Ni, the gap in r²SCAN with a U was mostly too narrow, by up to 1.8 eV.", "r²SCAN+U can choose the wrong magnetic order, or give one to a crystal that really has none."], "caution": "Some of these results are doubtful; see the notes after them.", "values": {"highest_mode_slope_cm-1_per_GPa": null, "highest_mode_gruneisen_parameter": null, "least_gruneisen_parameter_of_modes_from_50_cm-1": null, "modes": [{"frequency_cm-1": -78, "symmetry": "Eu", "allowed_in": "infrared", "gruneisen_parameter": null, "slope_cm-1_per_GPa": null, "kinetic_energy_and_motion": "Mn 78%"}, {"frequency_cm-1": 77, "symmetry": "A1u", "allowed_in": "neither Raman nor infrared", "gruneisen_parameter": null, "slope_cm-1_per_GPa": null, "kinetic_energy_and_motion": "La 86%"}, {"frequency_cm-1": 97, "symmetry": "Eu", "allowed_in": "infrared", "gruneisen_parameter": null, "slope_cm-1_per_GPa": null, "kinetic_energy_and_motion": "La 69%, Sb 16%"}, {"frequency_cm-1": 112, "symmetry": "Eu", "allowed_in": "infrared", "gruneisen_parameter": null, "slope_cm-1_per_GPa": null, "kinetic_energy_and_motion": "La 60%, Sb 33%"}, {"frequency_cm-1": 119, "symmetry": "A2u", "allowed_in": "infrared", "gruneisen_parameter": null, "slope_cm-1_per_GPa": null, "kinetic_energy_and_motion": "Mn 42%, La 31%, Sb 16%"}, {"frequency_cm-1": 134, "symmetry": "Eu", "allowed_in": "infrared", "gruneisen_parameter": null, "slope_cm-1_per_GPa": null, "kinetic_energy_and_motion": "La 70%"}, {"frequency_cm-1": 157, "symmetry": "A1u", "allowed_in": "neither Raman nor infrared", "gruneisen_parameter": null, "slope_cm-1_per_GPa": null, "kinetic_energy_and_motion": "Sb 80%"}, {"frequency_cm-1": 163, "symmetry": "Eu", "allowed_in": "infrared", "gruneisen_parameter": null, "slope_cm-1_per_GPa": null, "kinetic_energy_and_motion": "Sb 44%, Mn 35%"}, {"frequency_cm-1": 167, "symmetry": "A2u", "allowed_in": "infrared", "gruneisen_parameter": null, "slope_cm-1_per_GPa": null, "kinetic_energy_and_motion": "La 46%, Mn 38%"}, {"frequency_cm-1": 188, "symmetry": "A2u", "allowed_in": "infrared", "gruneisen_parameter": null, "slope_cm-1_per_GPa": null, "kinetic_energy_and_motion": "Mn 43%, O 29%, La 20%"}, {"frequency_cm-1": 195, "symmetry": "Eg", "allowed_in": "Raman", "gruneisen_parameter": null, "slope_cm-1_per_GPa": null, "kinetic_energy_and_motion": "O 100%"}, {"frequency_cm-1": 195, "symmetry": "Eu", "allowed_in": "infrared", "gruneisen_parameter": null, "slope_cm-1_per_GPa": null, "kinetic_energy_and_motion": "Sb 52%, O 28%"}, {"frequency_cm-1": 230, "symmetry": "Eu", "allowed_in": "infrared", "gruneisen_parameter": null, "slope_cm-1_per_GPa": null, "kinetic_energy_and_motion": "O 37%, Mn 24%, La 20%"}, {"frequency_cm-1": 253, "symmetry": "A1g", "allowed_in": "Raman", "gruneisen_parameter": null, "slope_cm-1_per_GPa": null, "kinetic_energy_and_motion": "O 100%"}, {"frequency_cm-1": 264, "symmetry": "A2u", "allowed_in": "infrared", "gruneisen_parameter": null, "slope_cm-1_per_GPa": null, "kinetic_energy_and_motion": "Sb 57%, O 28%"}, {"frequency_cm-1": 277, "symmetry": "A2u", "allowed_in": "infrared", "gruneisen_parameter": null, "slope_cm-1_per_GPa": null, "kinetic_energy_and_motion": "La 47%, O 27%, Mn 25%"}, {"frequency_cm-1": 285, "symmetry": "Eu", "allowed_in": "infrared", "gruneisen_parameter": null, "slope_cm-1_per_GPa": null, "kinetic_energy_and_motion": "O 85%"}, {"frequency_cm-1": 293, "symmetry": "Eg", "allowed_in": "Raman", "gruneisen_parameter": null, "slope_cm-1_per_GPa": null, "kinetic_energy_and_motion": "O 100%"}, {"frequency_cm-1": 298, "symmetry": "A2u", "allowed_in": "infrared", "gruneisen_parameter": null, "slope_cm-1_per_GPa": null, "kinetic_energy_and_motion": "O 62%, Sb 25%"}, {"frequency_cm-1": 300, "symmetry": "A1u", "allowed_in": "neither Raman nor infrared", "gruneisen_parameter": null, "slope_cm-1_per_GPa": null, "kinetic_energy_and_motion": "O 91%"}, {"frequency_cm-1": 302, "symmetry": "Eu", "allowed_in": "infrared", "gruneisen_parameter": null, "slope_cm-1_per_GPa": null, "kinetic_energy_and_motion": "O 78%"}, {"frequency_cm-1": 311, "symmetry": "A2g", "allowed_in": "neither Raman nor infrared", "gruneisen_parameter": null, "slope_cm-1_per_GPa": null, "kinetic_energy_and_motion": "O 100%"}, {"frequency_cm-1": 334, "symmetry": "Eg", "allowed_in": "Raman", "gruneisen_parameter": null, "slope_cm-1_per_GPa": null, "kinetic_energy_and_motion": "O 100%"}, {"frequency_cm-1": 335, "symmetry": "Eu", "allowed_in": "infrared", "gruneisen_parameter": null, "slope_cm-1_per_GPa": null, "kinetic_energy_and_motion": "O 75%"}, {"frequency_cm-1": 358, "symmetry": "Eu", "allowed_in": "infrared", "gruneisen_parameter": null, "slope_cm-1_per_GPa": null, "kinetic_energy_and_motion": "O 94%"}, {"frequency_cm-1": 374, "symmetry": "A1g", "allowed_in": "Raman", "gruneisen_parameter": null, "slope_cm-1_per_GPa": null, "kinetic_energy_and_motion": "O 100%"}, {"frequency_cm-1": 377, "symmetry": "Eg", "allowed_in": "Raman", "gruneisen_parameter": null, "slope_cm-1_per_GPa": null, "kinetic_energy_and_motion": "O 100%"}, {"frequency_cm-1": 391, "symmetry": "A2u", "allowed_in": "infrared", "gruneisen_parameter": null, "slope_cm-1_per_GPa": null, "kinetic_energy_and_motion": "O 58%, Sb 32%"}, {"frequency_cm-1": 413, "symmetry": "Eu", "allowed_in": "infrared", "gruneisen_parameter": null, "slope_cm-1_per_GPa": null, "kinetic_energy_and_motion": "O 56%, Sb 40%"}, {"frequency_cm-1": 443, "symmetry": "A2u", "allowed_in": "infrared", "gruneisen_parameter": null, "slope_cm-1_per_GPa": null, "kinetic_energy_and_motion": "O 90%"}, {"frequency_cm-1": 462, "symmetry": "A2u", "allowed_in": "infrared", "gruneisen_parameter": null, "slope_cm-1_per_GPa": null, "kinetic_energy_and_motion": "O 77%, Mn 21%; stretches Mn–O"}, {"frequency_cm-1": 483, "symmetry": "A1g", "allowed_in": "Raman", "gruneisen_parameter": null, "slope_cm-1_per_GPa": null, "kinetic_energy_and_motion": "O 100%"}, {"frequency_cm-1": 483, "symmetry": "Eg", "allowed_in": "Raman", "gruneisen_parameter": null, "slope_cm-1_per_GPa": null, "kinetic_energy_and_motion": "O 100%"}, {"frequency_cm-1": 504, "symmetry": "A1g", "allowed_in": "Raman", "gruneisen_parameter": null, "slope_cm-1_per_GPa": null, "kinetic_energy_and_motion": "O 100%; stretches Mn–O"}, {"frequency_cm-1": 559, "symmetry": "Eg", "allowed_in": "Raman", "gruneisen_parameter": null, "slope_cm-1_per_GPa": null, "kinetic_energy_and_motion": "O 100%; stretches Sb–O"}, {"frequency_cm-1": 562, "symmetry": "A2g", "allowed_in": "neither Raman nor infrared", "gruneisen_parameter": null, "slope_cm-1_per_GPa": null, "kinetic_energy_and_motion": "O 100%; stretches Sb–O"}, {"frequency_cm-1": 622, "symmetry": "Eu", "allowed_in": "infrared", "gruneisen_parameter": null, "slope_cm-1_per_GPa": null, "kinetic_energy_and_motion": "O 93%; stretches Sb–O"}, {"frequency_cm-1": 625, "symmetry": "A2u", "allowed_in": "infrared", "gruneisen_parameter": null, "slope_cm-1_per_GPa": null, "kinetic_energy_and_motion": "O 88%; stretches Sb–O"}, {"frequency_cm-1": 671, "symmetry": "Eu", "allowed_in": "infrared", "gruneisen_parameter": null, "slope_cm-1_per_GPa": null, "kinetic_energy_and_motion": "O 91%; stretches Sb–O"}, {"frequency_cm-1": 682, "symmetry": "A1u", "allowed_in": "neither Raman nor infrared", "gruneisen_parameter": null, "slope_cm-1_per_GPa": null, "kinetic_energy_and_motion": "O 97%; stretches Sb–O"}, {"frequency_cm-1": 689, "symmetry": "A1g", "allowed_in": "Raman", "gruneisen_parameter": null, "slope_cm-1_per_GPa": null, "kinetic_energy_and_motion": "O 100%; stretches Sb–O"}, {"frequency_cm-1": 741, "symmetry": "Eg", "allowed_in": "Raman", "gruneisen_parameter": null, "slope_cm-1_per_GPa": null, "kinetic_energy_and_motion": "O 100%; stretches Sb–O"}], "bulk_modulus_GPa": 163, "percent_change_of_axes_for_1_percent_of_volume": {"a": 0.34, "c": 0.31}}, "structure": {"cell": {"a": 7.566, "c": 17.813}, "sites": [["La", "9d", 0.5, 0, 0.5], ["Mn", "3a", 0, 0, 0], ["Mn", "3b", 0, 0, 0.5], ["Sb", "9e", 0.5, 0, 0], ["O", "6c", 0, 0, 0.1131], ["O", "18h", 0.1312, 0.8688, 0.6852], ["O", "18h", 0.1472, 0.8528, 0.4415]], "relaxed_in": "r²SCAN+U (U = 1.7 eV on Mn)", "starting_structure": "a calculated one from the Materials Project"}, "ground_state": {"method": "r²SCAN+U", "program": "dft", "energy_above_hull_meV_per_atom": 0, "magnetic_order": "ferrimagnetic", "kind_of_order_is_decided_in_this_method": false}, "notes_on_the_results": {"notes": ["An imaginary frequency means that in r²SCAN+U the crystal would distort along that vibration. Moving the atoms along the vibration at 78i cm⁻¹ would lower the space group to Cm or C2, or further, depending on how its components are combined.", "No shift counts as a value, since the structure is unstable as calculated.", "Its harmonic spectrum, by frozen waves, has a mode of 78i cm⁻¹ at Γ, so the crystal may distort at 0 K, and all of this is for the undistorted structure.", "The remaining notes are on the crystal's structure and ground state.", "The magnetic order is undecided, since the lowest states are too close to rank with confidence."]}, "run_times": {"this_property": ["r²SCAN+U relaxation in a fixed cell, 5 runs (22 atoms, 5×5×5 k-mesh, spin-polarised): from 13 s (1 step) to 28 s (4 steps) on 16 vCPUs (AMD EPYC), summing to 1.7 min.", "r²SCAN+U finite-difference Γ-point phonons with their ground state, 3 runs (22 atoms, 4×4×4 k-mesh, spin-polarised): 4.4 to 11 min each on 16 vCPUs, summing to 25 min.", "Together these used 7.1 vCPU-hours."]}}